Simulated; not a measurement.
{"formula": "La3Rh2Ir7", "space_group": "R-3m", "property": "orbital make-up of the electronic states", "method": {"name": "r²SCAN, with Löwdin's projections of the states", "program": "our DFT code", "known_error": "In our tests on 61 crystals, our DFT code and VASP agreed within 0.05 eV on a centre and 1 point on a share nine times in ten, but another choice of orbitals often changes a share by 10 to 60% of itself, and typically moves a centre by 0.1 eV, or by 0.3 for an early metal's d and 0.7 for a metal's p."}, "notes": ["Our DFT code projects the states on free atoms' orbitals, made orthogonal by Löwdin's method, and our own script averages over energy, so counts and shares are approximate.", "A shell's centre is the mean energy of the middle 80% of its filled states, over all its element's atoms, and its marks are the means around their 10% and 90% points. Its count includes its share of the bonds, so a formally empty shell has one too.", "Energies are from the Fermi level, and states are counted down to −12 eV, or −17 for La 5d. A shell may have gaps between its marks, so its centre is a mean and needn't be a level. Weight in a distant band can pull a mark far out, and the centre too.", "Densities of states are of both spins, and are converged to about 5%, except beside narrow peaks and in dips. Those at the Fermi level are averaged over about 0.1 eV, so beside a steep edge they take in its tail.", "The rest of the states lies in shells that aren't named, such as most elements' outer s, or in no orbital, as between the atoms. Most metals' empty p shells aren't projected on, so their neighbours' counts and shares take in part of that weight.", "The d shell of La is wide enough to take in part of the neighbours' states, so its weight in the filled states and at the Fermi level can be too high.", "The f shell of La is empty in the free atom, so its count is mixed in from other states, and its weight in the filled states and at the Fermi level depends much on the projection.", "These states are calculated without spin–orbit coupling, which would split Ir 5d."], "structure": {"cell": {"a": 5.361, "c": 26.585}, "sites": [["La", "3a", 0, 0, 0], ["La", "6c", 0, 0, 0.1395], ["Rh", "6c", 0, 0, 0.3319], ["Ir", "3b", 0, 0, 0.5], ["Ir", "18h", 0.165, 0.835, 0.4137]], "relaxed_in": "r²SCAN", "starting_structure": "a calculated one from the Alexandria database"}, "values": {"filled_shells": {"La 5d": {"electrons_per_atom": 2.2, "centre_eV": -2.95, "lower_mark_eV": -5.7, "upper_mark_eV": -0.8}, "La 4f": {"electrons_per_atom": 0.2, "centre_eV": -1.9, "lower_mark_eV": -4.4, "upper_mark_eV": -0.4}, "Rh 4d": {"electrons_per_atom": 8.2, "centre_eV": -2.62, "lower_mark_eV": -5.0, "upper_mark_eV": -0.6}, "Ir 5d": {"electrons_per_atom": 7.9, "centre_eV": -2.86, "lower_mark_eV": -5.1, "upper_mark_eV": -0.7}}, "states_at_the_fermi_level_per_eV_per_atom": 0.87, "mean_states_per_eV_per_atom_in_ranges_from_the_fermi_level": {"−1.5 to 0 eV": 1.27, "−0.3 to 0 eV": 0.83, "0 to 0.3 eV": 0.78, "0 to 1.5 eV": 0.65}, "shares_at_the_fermi_level_percent": {"Ir 5d": 62, "Rh 4d": 19, "La 5d": 9, "La 4f": 2, "the rest": 9}, "states_at_the_fermi_level_per_eV_per_atom_of_its_element": {"La 5d": 0.3, "La 4f": 0.064, "Rh 4d": 1.0, "Ir 5d": 0.92}}, "ground_state": {"method": "r²SCAN", "program": "our DFT code", "energy_above_hull_meV_per_atom": 0, "magnetic_order": "none"}, "notes_on_the_results": {"notes": ["Within 1.5 eV of the Fermi level the density of states, per eV and atom and averaged over about 0.1 eV, is highest (1.89) at −0.95 eV. Within 1.5 eV of the Fermi level it is lowest (0.37) at +0.55 eV."]}, "run_times": {"this_property": ["Our DFT code, r²SCAN single point with density of states (12 atoms, 8×8×8 k-mesh, 14×14×14 k-mesh for the density of states): 49 s on 16 vCPUs (AMD EPYC)."]}}